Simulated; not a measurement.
{"formula": "Lu2WO6", "space_group": "P2_12_12_1", "property": "doping limits", "method": {"name": "r²SCAN supercells of the charged native defects, at one k-point, corrected for their size, and set against HSE06's band edges", "program": "VASP 6.6.1, with our DFT code for the band edges and the permittivity, and pydefect 0.10.1 for the correction", "known_error": "Where two crystals' limits differed by 0.75 eV or more, the one with the lower value had reached the higher measured carrier density in 26 of 26 p-type pairs, mostly against three oxides, and 36 of 47 n-type ones, and in wide gaps the limits can be too hopeful by 0.7 eV or more."}, "notes": ["The limits are from vacancies of Lu, W and O; the vacancy of a whole WO₆ ion; interstitial Lu, W and O; the antisites O on Lu, O on W, Lu on O, W on O, W on Lu and Lu on W. Of the sites of O, only three were calculated. Net charges are in brackets, with any spin. With its electrons paired, each is taken at its usual charges, or, if it has none, at growing charges of both signs, up to one that is too great for it, and beyond 4 only as far as its ions' full charges lead. Unpaired electrons are tried where one of those states has a level for them. A listed state needn't be the defect's stable one anywhere in the gap, and at a high charge may include carriers that the host traps beside it. No molecular ion was calculated as an interstitial. The supercell has 72 atoms, and its images lie 10.3 Å apart. There, at one mean-value k-point, away from Γ, VASP relaxed 121 defect structures with PBEsol, and then, with r²SCAN, each defect's best at each charge that it held. A relaxation stops, often at its first step in the second functional, once it is predicted to gain under 4 meV more in the first or 8 meV in the second, and that gain is counted. One that runs out of steps may have up to 50 meV left. The size correction (after Kumagai and Oba) uses a static permittivity of 17.1 to 19.3 by axis.", "A limit is the Fermi level at which the first of these native defects costs nothing, and says nothing of whether a dopant dissolves or is shallow.", "The remaining notes are on the crystal's structure and ground state.", "In a wide-gap oxide of Ti, V, Nb, Ta, Mo or W, the gap in r²SCAN is typically 0 to 15% below the measured edge of absorption, by our tests.", "With spin–orbit coupling a gap in r²SCAN is usually too narrow, so it needn't be nearer the real one than the gap without."], "caution": "Some of these results are doubtful; see the notes after them.", "structure": {"cell": {"a": 5.135, "b": 8.94, "c": 9.753}, "sites": [["Lu", "4a", 0.0147, 0.1038, 0.4674], ["Lu", "4a", 0.04, 0.2194, 0.8736], ["W", "4a", 0.0376, 0.4948, 0.3448], ["O", "4a", 0.09, 0.8421, 0.032], ["O", "4a", 0.1778, 0.6381, 0.8182], ["O", "4a", 0.1776, 0.9543, 0.302], ["O", "4a", 0.1975, 0.6412, 0.2345], ["O", "4a", 0.2345, 0.1155, 0.0699], ["O", "4a", 0.2468, 0.5896, 0.4955]], "relaxed_in": "r²SCAN", "starting_structure": "a calculated one from the Alexandria database"}, "values": {"host_band_gap_eV": 4.97, "p_type_limit_above_valence_band_eV": null, "n_type_limit_below_conduction_band_eV": 0.48, "growth_for_these_limits": "the best for each doping", "are_only_lower_bounds": true}, "ground_state": {"method": "r²SCAN", "program": "our DFT code", "energy_above_hull_meV_per_atom": 25, "magnetic_order": "none"}, "notes_on_the_results": {"notes": ["Aligned by the mean electrostatic potential, HSE06's valence-band top lies 0.78 eV below r²SCAN's, and its conduction-band bottom 0.45 eV above r²SCAN's, whose gap is 3.73 eV with the supercell's settings. These values leave out spin–orbit coupling, which narrows the ground state's gap by 0.15 eV. HSE06 can make a gap this wide too narrow, and both limits too hopeful. In our tests the limits were up to 0.7 eV too hopeful in main-group oxides and nitrides, and the gaps fell shortest in salts, while those of titanates and a tantalate were about right. The chemical potentials are bounded by the crystal's competing phases, calculated in our DFT code with r²SCAN at 0 K, and by O₂ at 1000 K and 1 bar, with free energies from CODATA and the NIST-JANAF tables. Any lower form of its own formula is ignored.", "p-type limit: not settled, since the whole cell rearranged around one form of interstitial W (6+), which might pin first. The structures that did settle put it at 1.62 eV or more, counted from the valence-band top into the gap. With the Fermi level at that value, W on Lu (3+) costs nothing. This is with chemical potentials, counted from the elements at 0 K, of −8.10 eV for Lu, −6.52 eV for W and −1.10 eV for O, in equilibrium with O₂ gas at 1000 K and 1 bar and solid Lu₆WO₁₂ from the Materials Project.", "In that growth, with the Fermi level at the valence-band top, the formation energies, in the order in which the donors would pin it, are −4.86 eV for W on Lu (3+), −2.82 eV for the O vacancy (2+), −3.93 eV for interstitial Lu (3+), −9.92 eV for W on O (8+), −8.07 eV for W on O (7+, spin 1/2), −6.78 eV for interstitial W (6+), −5.36 eV for Lu on O (5+), −4.97 eV for interstitial W (5+, spin 1/2), −4.98 eV for the WO₆ vacancy (6+), −1.62 eV for W on Lu (2+, spin 1/2), −3.88 eV for W on O (6+), −2.27 eV for Lu on O (4+, spin 1/2), −1.61 eV for W on O (5+, spin 1/2), −0.25 eV for interstitial Lu (2+, spin 1/2), 0.98 eV for Lu on O (3+), 1.48 eV for W on O (4+), 3.95 eV for O on W (5+, spin 3/2), 1.07 eV for the O vacancy (+, spin 1/2), 4.34 eV for O on W (4+, spin 1), 4.57 eV for W on O (3+, spin 1/2), 5.32 eV for O on W (3+, spin 1/2), 4.64 eV for Lu on O (2+, spin 1/2), 6.31 eV for O on W (2+, spin 1), 7.57 eV for W on O (2+), 4.99 eV for O on Lu (+), 7.43 eV for O on W (+, spin 1/2) and 8.91 eV for Lu on O (+, spin 1). W on Lu (3+) has 6 O at 1.83 to 2.12 Å, where Lu had 7 O at 2.18 to 2.55 Å (of which 1 O is now 2.97 Å away).", "n-type limit: 0.48 eV, counted from the conduction-band bottom into the gap. With the Fermi level there, the Lu vacancy (3−) costs nothing. This is in the growth that favours n-type doping most, with chemical potentials, counted from the elements at 0 K, of −4.84 eV for Lu, 0.00 eV for W and −3.27 eV for O, in equilibrium with elemental W and solid Lu₆WO₁₂ from the Materials Project.", "In that growth, with the Fermi level at the conduction-band bottom, the formation energies, in the order in which the acceptors would pin it, are −1.44 eV for the Lu vacancy (3−), −0.52 eV for Lu on W (3−), −0.18 eV for interstitial O (2−), −0.12 eV for O on Lu (5−), −0.01 eV for the W vacancy (6−), 1.86 eV for O on Lu (4−, spin 1/2), 2.34 eV for the W vacancy (5−, spin 1/2), 3.08 eV for O on W (6−), 1.69 eV for the Lu vacancy (2−, spin 1/2), 2.73 eV for O on Lu (3−), 4.87 eV for O on W (5−, spin 1/2), 2.19 eV for Lu on W (2−, spin 1/2), 7.00 eV for O on W (4−), 2.33 eV for interstitial O (−, spin 1/2), 5.63 eV for O on Lu (2−, spin 1/2), 9.58 eV for O on W (3−, spin 1/2), 12.90 eV for O on W (2−), 8.40 eV for O on Lu (−), 9.64 eV for Lu on O (−) and 15.64 eV for O on W (−, spin 1/2). For O on W (8−) there is only a rough estimate from PBEsol, by which it would pin the Fermi level later. Around the Lu vacancy (3−), its 7 nearest O (at first 2.18 to 2.55 Å away) move by up to 0.3 Å outwards.", "O on Lu (3+) and O on Lu (2+) are left out, since each doesn't hold that charge here, and takes electrons from the valence band or from distant atoms. Lu on O (3−), Lu on O (2−), W on O (2−) and W on O (−) are left out, since each doesn't hold that charge here, and gives electrons to the conduction band or to distant atoms. Whether a defect holds a charge was tested only in PBEsol or r²SCAN, so a state that is left out might be held with the Fermi level between r²SCAN's band edge and HSE06's. A hole or an electron in a wide orbital that is made of a band's own states is taken to move with that band's edge from r²SCAN to HSE06. The formation energies above include that change, which is 1.82 eV for Lu on O (−).", "A self-trapped electron in the perfect crystal, which isn't counted here, costs nothing with the Fermi level 0.68 eV below the conduction-band bottom, so by this method it pins the Fermi level there first.", "The remaining notes are on the crystal's structure and ground state.", "The crystal lies 25 meV per atom above another structure of this formula, a measured one (COD 7712111) in space group P2/c.", "The ground state's band edges weren't searched for again with spin–orbit coupling, so its gap with that may be too wide."]}, "run_times": {"this_property": ["Our DFT code, r²SCAN single point (36 atoms, 24 k-points): 34 s on 4 vCPUs (AMD EPYC).", "Our DFT code, HSE06 single point with band energies (36 atoms, 18 k-points, bands at 3 k-points): 5.7 min on 16 vCPUs (AMD EPYC).", "Our DFT code, r²SCAN single point with band energies (36 atoms, 54 k-points, bands at 4 k-points): 16 s on 16 vCPUs (AMD EPYC).", "Our DFT code, r²SCAN DFPT Γ-point phonons, permittivity and Born charges with their ground state (36 atoms, 24 k-points, further k-points of its own for the field's response): 3.0 min on 16 vCPUs (AMD EPYC).", "pydefect, finite-size charge corrections, 172 runs: 2 to 3 s each on 4 vCPUs, summing to 6.6 min.", "Its runs, timed or not, include those on the perfect crystal, and any on an element, but not those behind its hull of competing phases."]}}